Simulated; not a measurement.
{"material": "amorphous Zn₃₀Sn₂₇Al₂₂Ga₂₁ oxide", "family": "amorphous oxide semiconductors", "design": {"base": "Zn", "second": "Ga", "second_percent": 21, "third": "Al", "third_percent": 22, "fourth": "Sn", "fourth_percent": 27}, "nominal_atomic_percent": {"Al": 8.85, "Ga": 8.45, "O": 59.76, "Sn": 10.87, "Zn": 12.07}, "method": "One cell of this glass, which learned potentials quenched from the melt and DFT then relaxed. One cell's values scatter about the glass's. Springs kept the hot anions from pairing. So fast a quench leaves more disorder than a real glass has, and the composition may really crystallise or unmix. VASP then calculated the cells in r²SCAN+rVV10 at one k-point, without spin. A cell counts as relaxed if no force is over 0.15 eV/Å. A learned potential proposes how the ions follow a strain or a field, and directions in which it slides are pinned. That can leave one cell's modulus a fifth too high. The moduli are Voigt's averages, an upper bound. Neighbours are counted within 1.32 times the cation's usual distance to its three nearest anions, and their means are over the cations. The mean bond length averages each kind of bond's median. The formation energy is from the elements' crystals and molecules, whose runs had their own cutoff and k-meshes, with no correction. The electrons' responses are plain r²SCAN's. ε∞ is from our DFT code, by perturbation theory on a 3×3×3 mesh, with the cells as VASP had relaxed them. The ions' part of κ is VASP's, with Born charges from a finite field at one k-point. The spectrum is VASP's, of independent electrons on a 3×3×3 mesh, with the empty bands raised by HSE06's shift. Tauc's line is fitted where α is 30,000 to 200,000 per cm, and no gap is given where it ends well below the cells' lowest transitions. The index is at 633 nm, from our DFT code's ε∞, with that spectrum's dispersion.", "check_against_measurements": {"summary": "Against measurements on dense films and bulk glasses of oxides and oxynitrides, this method's mean error, and its root-mean-square error in a change, were: density 1% low and 5% (45 cases); Young's modulus 18% low and 21% (29 cases); index 1% high and 3% (34 cases); dielectric constant κ 3% low and 37% (76 cases); Tauc gap 13% low and 23% (31 cases, and 1 with no value). Over amorphous materials of all sorts, they were 1% high and 2% for 50 bond lengths, and 1% high and 13% for 53 coordination numbers. No formation energy or thermal conductivity was compared. Those cases had ε∞ from VASP's finite field at one k-point, so the index and κ with our DFT code's ε∞ haven't been compared with measurements.", "properties": {"density": {"bar": "met", "least_change_taken_as_resolved": "12%"}, "Young's modulus": {"bar": "missed, with an error in a change of 21% (23% among films), against a bar of 11% and 64% for predicting no change", "least_change_taken_as_resolved": "26%"}, "refractive index": {"bar": "missed, with an error in a change of 4.1% among films, against a bar of 3.5% and 19% for predicting no change", "least_change_taken_as_resolved": "7%"}, "dielectric constant κ": {"bar": "missed, with an error in a change of 37% (45% among films), against a bar of 15% and 90% for predicting no change", "least_change_taken_as_resolved": "57%"}, "mean bond length": {"bar": "missed, with an error in a change of 2.7% among films, against a bar of 2% and 22% for predicting no change", "least_change_taken_as_resolved": "4%"}, "mean coordination number": {"bar": "missed, with an error in a change of 13% (15% among films), against a bar of 10% and 69% for predicting no change", "least_change_taken_as_resolved": "17%"}}}, "atoms_in_the_cell": {"Al": 9, "Ga": 9, "O": 61, "Sn": 11, "Zn": 12}, "density_g_per_cm3": 5.356, "youngs_modulus_gpa": 106.387, "mean_coordination": 4.78, "mean_bond_length_angstrom": 1.95, "formation_energy_ev_per_atom": -2.086, "static_dielectric_constant": 13.549, "refractive_index": 1.967, "bulk_modulus_gpa": 96.857, "shear_modulus_gpa": 40.392, "electronic_dielectric_constant": 3.738, "hse06_gap_between_levels_at_gamma_ev": 3.094, "failures": [], "structure_from_the_learned_potential": {"cubic_cell_side_angstrom": 10.713, "positions_angstrom": {"Al": [[5.78, 7.081, 8.801], [1.869, 9.125, 9.65], [0.528, 6.457, 10.274], [1.104, 8.113, 1.992], [5.466, 8.541, 5.37], [1.81, 0.18, 3.407], [1.269, 4.237, 8.377], [2.943, 3.519, 1.405], [5.109, 2.142, 7.008]], "Ga": [[4.076, 4.856, 6.823], [3.894, 8.347, 2.549], [2.327, 1.831, 7.058], [2.603, 7.156, 5.023], [2.794, 7.105, 7.957], [5.226, 5.764, 4.036], [7.228, 1.369, 9.481], [8.45, 6.507, 9.336], [6.639, 6.528, 1.274]], "O": [[0.042, 4.305, 7.076], [3.928, 8.352, 4.488], [0.136, 6.596, 1.29], [0.487, 0.94, 2.375], [3.104, 10.366, 10.237], [9.065, 2.19, 8.818], [5.644, 8.647, 9.544], [3.578, 4.378, 0.034], [0.52, 9.47, 8.483], [0.488, 2.385, 4.551], [5.148, 9.46, 1.804], [6.532, 1.272, 7.764], [0.55, 4.734, 9.883], [6.143, 6.932, 5.206], [1.62, 7.378, 6.524], [2.267, 9.437, 2.544], [5.66, 0.448, 10.197], [9.31, 2.631, 1.061], [8.688, 0.116, 4.343], [7.811, 7.357, 2.81], [8.467, 4.675, 9.156], [5.57, 6.066, 10.283], [2.558, 5.207, 7.803], [5.152, 6.674, 2.415], [6.711, 2.88, 10.46], [8.4, 2.705, 3.338], [2.701, 7.146, 1.674], [7.844, 7.408, 0.128], [8.357, 10.571, 9.625], [10.204, 8.956, 2.712], [3.888, 0.97, 7.641], [3.673, 5.638, 5.143], [3.559, 2.865, 5.992], [2.071, 7.222, 9.745], [8.306, 4.859, 5.983], [5.715, 1.893, 2.295], [0.911, 10.266, 4.836], [0.59, 1.206, 7.083], [5.82, 1.653, 5.393], [10.234, 4.916, 3.552], [5.255, 3.765, 7.779], [10.14, 7.058, 9.05], [9.658, 7.368, 5.768], [3.075, 8.935, 8.207], [0.741, 9.026, 0.415], [8.21, 10.268, 1.441], [6.602, 9.568, 4.479], [1.231, 3.79, 1.783], [7.326, 7.001, 7.996], [5.708, 9.584, 6.816], [4.584, 6.632, 7.607], [7.592, 4.97, 1.654], [0.217, 0.884, 10.264], [3.154, 1.87, 0.886], [1.251, 7.165, 3.761], [2.002, 2.684, 8.658], [9.065, 10.381, 6.826], [3.398, 0.953, 3.47], [5.853, 4.074, 4.353], [8.565, 2.152, 6.076], [3.67, 3.975, 2.911]], "Sn": [[4.628, 10.099, 8.651], [8.892, 3.653, 7.46], [10.213, 10.487, 1.083], [10.204, 0.906, 5.411], [10.016, 0.328, 8.53], [8.126, 9.263, 3.172], [7.351, 2.98, 1.657], [10.415, 2.911, 2.808], [7.211, 0.231, 6.012], [4.5, 2.537, 3.997], [4.522, 0.506, 1.212]], "Zn": [[9.192, 6.091, 2.349], [0.053, 8.533, 4.648], [3.666, 6.251, 0.313], [10.252, 5.413, 5.438], [2.089, 1.397, 10.093], [7.204, 9.29, 10.577], [5.256, 4.082, 9.783], [1.304, 5.512, 2.647], [7.785, 6.753, 6.13], [7.558, 3.414, 4.861], [9.764, 3.577, 10.247], [10.598, 8.007, 7.389]]}}, "structure_relaxed_by_dft": {"cubic_cell_side_angstrom": 10.687, "positions_angstrom": {"Al": [[5.766, 7.061, 8.768], [1.86, 9.107, 9.629], [0.528, 6.447, 10.255], [1.075, 8.102, 1.985], [5.438, 8.512, 5.371], [1.804, 0.181, 3.388], [1.277, 4.226, 8.363], [2.944, 3.511, 1.384], [5.112, 2.137, 6.99]], "Ga": [[4.074, 4.847, 6.791], [3.879, 8.319, 2.546], [2.324, 1.825, 7.028], [2.57, 7.15, 5.01], [2.781, 7.09, 7.934], [5.188, 5.734, 4.009], [7.234, 1.369, 9.464], [8.427, 6.506, 9.322], [6.628, 6.515, 1.274]], "O": [[0.049, 4.292, 7.067], [3.901, 8.349, 4.489], [0.117, 6.587, 1.286], [0.478, 0.931, 2.365], [3.107, 10.328, 10.222], [9.048, 2.187, 8.804], [5.603, 8.61, 9.534], [3.569, 4.365, 0.008], [0.517, 9.45, 8.464], [0.521, 2.374, 4.541], [5.158, 9.422, 1.799], [6.529, 1.264, 7.746], [0.557, 4.725, 9.867], [6.103, 6.902, 5.186], [1.579, 7.35, 6.514], [2.261, 9.415, 2.521], [5.669, 0.427, 10.181], [9.288, 2.587, 1.052], [8.662, 0.107, 4.344], [7.783, 7.33, 2.819], [8.435, 4.667, 9.147], [5.569, 6.044, 10.249], [2.56, 5.193, 7.783], [5.123, 6.662, 2.393], [6.692, 2.87, 10.446], [8.404, 2.689, 3.342], [2.671, 7.103, 1.68], [7.831, 7.416, 0.142], [8.372, 10.537, 9.641], [10.157, 8.954, 2.69], [3.889, 0.975, 7.629], [3.632, 5.622, 5.11], [3.562, 2.862, 5.97], [2.076, 7.207, 9.735], [8.292, 4.858, 5.971], [5.717, 1.869, 2.296], [0.913, 10.248, 4.82], [0.585, 1.199, 7.064], [5.806, 1.628, 5.378], [10.237, 4.895, 3.547], [5.274, 3.761, 7.748], [10.124, 7.044, 9.025], [9.612, 7.365, 5.74], [3.051, 8.926, 8.172], [0.724, 9.014, 0.407], [8.147, 10.283, 1.457], [6.574, 9.536, 4.479], [1.237, 3.773, 1.762], [7.315, 7.017, 7.97], [5.693, 9.55, 6.815], [4.578, 6.63, 7.565], [7.569, 4.948, 1.672], [0.232, 0.897, 10.234], [3.163, 1.862, 0.884], [1.223, 7.166, 3.744], [2.005, 2.675, 8.636], [9.039, 10.336, 6.82], [3.396, 0.94, 3.457], [5.841, 4.056, 4.354], [8.556, 2.148, 6.071], [3.68, 3.965, 2.891]], "Sn": [[4.616, 10.07, 8.626], [8.869, 3.655, 7.448], [10.154, 10.477, 1.056], [10.179, 0.912, 5.393], [10.0, 0.333, 8.507], [8.087, 9.241, 3.164], [7.346, 2.959, 1.664], [10.41, 2.902, 2.797], [7.195, 0.218, 6.004], [4.5, 2.519, 3.985], [4.521, 0.491, 1.214]], "Zn": [[9.172, 6.07, 2.365], [0.032, 8.528, 4.633], [3.661, 6.24, 0.3], [10.25, 5.412, 5.428], [2.102, 1.392, 10.063], [7.144, 9.291, 10.578], [5.258, 4.065, 9.752], [1.324, 5.505, 2.625], [7.752, 6.743, 6.097], [7.554, 3.417, 4.851], [9.753, 3.565, 10.231], [10.542, 8.003, 7.363]]}}, "run_times": ["r²SCAN response to a field in our DFT code, 4 runs (97 to 102 atoms): 27 to 33 s each on one H100."]}